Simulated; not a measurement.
{"formula": "Sc7Pd2Se2", "space_group": "Imm2", "property": "plasma frequency and Fermi velocity", "method": {"name": "r²SCAN", "program": "The DFT code and BoltzTraP2 26.3.1", "known_error": "In our tests on 28 metals, its plasma frequencies missed the measured ones by 13% in the median and were mostly too high, most of all in the magnets Fe and FeSn, at 1.7 and 2.6 times the measured."}, "notes": ["BoltzTraP2 interpolated the bands from 405 irreducible k-points. The sums over the Fermi surface are at 300 K, without spin–orbit coupling. The plasma frequency is Drude's, unscreened. All electrons are taken to have one mean free path λ, which isn't calculated. Correlations that make electrons heavier are left out."], "structure": {"cell": {"a": 3.669, "b": 14.144, "c": 8.776}, "sites": [["Sc", "2a", 0, 0, 0], ["Sc", "4d", 0, 0.1206, 0.4053], ["Sc", "4d", 0, 0.3198, 0.6203], ["Sc", "4d", 0, 0.3645, 0.2527], ["Pd", "4d", 0, 0.238, 0.9253], ["Se", "2a", 0, 0, 0.6548], ["Se", "2b", 0, 0.5, 0.754]], "relaxed_in": "r²SCAN", "starting_structure": "a calculated one, made by putting other elements into a structure from the Materials Project or the Crystallography Open Database and relaxing it with the learned potential PET-OMat"}, "values": {"plasma_frequency_eV": 2.05, "rms_fermi_velocity_1e5_m_per_s": 1.97, "resistivity_times_mean_free_path_1e-16_ohm_m2": 24.8, "lowest_plasma_frequency_eV": 0.89, "highest_plasma_frequency_eV": 3.22, "resistivity_times_mean_free_path_along_best_axis_1e-16_ohm_m2": 10.5, "resistivity_times_mean_free_path_along_worst_axis_1e-16_ohm_m2": 111}, "ground_state": {"method": "r²SCAN", "program": "dft", "energy_above_hull_meV_per_atom": 10, "magnetic_order": "none"}, "notes_on_the_results": {"notes": ["The plasma frequency is 3.22 eV along a, 1.21 along c and 0.89 along b, with a root mean square of 2.05. On their own k-mesh, these sums have 0.86 states per eV and atom at the Fermi level.", "The resistivity times λ is 10.5 × 10⁻¹⁶ Ω m² along a, 59.5 along c and 111 along b, with a harmonic mean of 24.8."]}, "run_times": {"this_property": ["r²SCAN single point with band energies, 5 runs (11 atoms, 216 k-points): from 17 s (bands at 66 k-points) to 42 s (bands at 320 k-points) on 16 vCPUs (AMD EPYC), summing to 2.7 min.", "BoltzTraP2, band interpolation and Boltzmann transport, 3 runs (11 atoms, 9 bands): from 4 s (66 irreducible k-points) to 5 s (405 irreducible k-points) on 4 vCPUs (AMD EPYC), summing to 13 s.", "Together these used 44 vCPU-minutes."]}}